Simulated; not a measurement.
{"material": "amorphous SiO₂/largely crystalline HfO₂ with an oxide layer of Tm, at 3.6×10¹⁴ cations/cm²", "family": "thinner and thicker dipole layers between amorphous silica and largely crystalline hafnia", "design": {"dopant": "Tm", "codopant": null, "share": 50, "cations": 4}, "added_cations_1e14_per_cm2": {"Tm": 3.63}, "method": "Learned potentials made this structure. NEP89 quenched the two films, and PET-MAD relaxed them, and then, with every mass set to 25 u, melted the middle of the stack at 5000 K, held it at 3200 K for 4.5 ps, cooled it to 1400 K in 9 ps and then to 100 K, and relaxed it. r²SCAN in our DFT code at 500 eV (PAW, Γ point, dipole correction) then relaxed it for up to 12 steps, towards 0.12 eV/Å. Atoms tagged 0 stayed where the potentials put them, and those tagged 2 moved as one body. The undoped stacks' and crystalline oxides' values were calculated beforehand in our DFT code, with the same PAW files. A threshold shift is the vacuum step of a blank, which is the same stack with a layer of HfO₂, less this stack's. The learned potential is poor for open 4f shells, so it melted Lu in place of Tm, and only the DFT relaxation tells the two apart. There Tm is trivalent, with its 4f electrons held in the core, so their levels are left out of the gap. The blank's layer has as many cations as this one. What HSE06 adds to the blank is taken from a blank with eight. No cell was tested for whether bonds still join the silica to the hafnia.", "check_against_measurements": "At this dose the method failed its check. With La, Al and Y, mean shifts from the blank were 0.165 V off, where predicting no shift gives 0.166, though the three came out in the measured order. From the stack with no layer, which wasn't the check's zero, they were 0.05 V off. The measured values were interpolated or scaled from other doses, and the other elements and quantities are unchecked at this one. No measured shift was compared for Tm.", "limits": "There is no silicon channel, gate metal or fixed charge, and the layer was put at the interface by hand. The potentials have no explicit long-range electrostatics. PET-MAD's energies favour large dipoles more than r²SCAN's do, so it probably exaggerates differences between layers. The slab's free faces can set its gap. The melt's height is fixed by an assumed volume for each oxide, which the added thickness mostly repeats.", "note": "This is one small glass. Its step scatters from glass to glass by 0.6 to 1.2 V, depending on the layer, so only the mean of many is a prediction. A state's shares are as our DFT code divides it among the atoms, and another division would give other shares.", "caution": "Some of these results are doubtful; see the notes after them.", "zero_of_the_shifts": "The blank only adds HfO₂ to HfO₂, which should shift nothing, yet its vacuum step lies 0.21 ± 0.05 V from that of the stack with no layer, for an unknown cause. So the zero of these shifts is unsure by about that much, and those from the blank were mostly more negative than the measured ones. This layer's mean shift is negative from the blank and positive from the stack with no layer, so the calculation doesn't show which way it moves a threshold.", "threshold_shift_of_all_cells_V": {"mean": -0.012, "standard_error": 0.068, "cells": 128, "mean_from_the_stack_with_no_layer": 0.201}, "r2SCAN": {"vacuum_step_hafnia_less_silica_eV": -1.465, "slab_gap_eV": 4.16, "highest_filled_state_shares": {"Si": 0.0, "O": 0.95, "Hf": 0.03, "Tm": 0.01}, "lowest_empty_state_shares": {"Si": 0.0, "O": 0.4, "Hf": 0.59, "Tm": 0.01}, "threshold_shift_V": 0.063, "largest_force_left_eV_per_angstrom": 0.061, "dopants": {"Tm": {"effective_coordination_number": 5.17, "oxygen_bond_angstrom": 2.191, "share_of_its_oxygens_on_Si": 0.61, "share_of_its_oxygens_on_Hf": 0.61}}, "Si_O_Si_bridges": 39, "oxygens_on_one_Si": 18, "O_O_bonds": 0}, "structure_from_the_learned_potentials": {"cell_angstrom": [10.5, 10.5, 28.0], "elements": "Si O O Si Si Si Si O O Si Si O Si O O O O O O Si O O Si O O O O Si O Si O Si O O O O O O Si O O O Si O Si O Si Si O Si O Si Si O O Si O O O O O O O Si O Si O O O O O O O O O Hf Hf Hf O O O Hf O Hf O Hf O Hf Hf Hf O O O Hf O O Hf Hf O O Hf Hf O O O Hf O O Hf O O Hf O O O O O Hf Hf O O Hf O O Hf O O Hf Hf O O O O O O O O O O O Hf O O O Tm O O Tm O O Tm Tm O O", "tags": "0001100000110101011101100110010111110111010011111000110111100100101010101212122222122221221121121121212111221112112121221122122221112112112111221111111111", "positions_angstrom": [[0.76, 0.581, 6.184], [4.452, 4.374, 8.35], [8.65, 3.185, 7.073], [1.799, 1.176, 12.919], [9.362, 3.486, 10.615], [4.683, 7.5, 6.883], [5.706, 1.906, 6.276], [0.191, 9.733, 6.891], [2.17, 0.05, 5.531], [8.631, 1.666, 6.484], [6.255, 6.913, 10.736], [4.665, 6.925, 10.521], [9.533, 9.768, 8.033], [9.896, 2.32, 16.105], [4.379, 6.017, 6.27], [10.071, 4.402, 11.779], [1.183, 1.844, 7.109], [1.165, 0.25, 11.674], [7.855, 3.134, 11.017], [9.308, 9.52, 13.319], [5.341, 3.475, 6.012], [5.598, 10.078, 9.669], [6.907, 5.769, 13.394], [3.704, 10.429, 7.786], [3.813, 7.754, 8.239], [5.956, 6.776, 14.214], [9.196, 10.42, 11.954], [9.352, 4.511, 7.677], [2.787, 3.875, 6.373], [9.673, 4.672, 13.318], [4.206, 8.718, 5.893], [3.176, 10.496, 18.852], [10.181, 10.016, 9.518], [4.358, 2.303, 16.532], [0.264, 8.752, 13.511], [4.902, 2.393, 12.793], [7.197, 1.58, 5.734], [6.792, 8.373, 11.172], [3.223, 4.384, 9.42], [6.566, 5.78, 11.829], [8.646, 0.603, 7.726], [3.9, 3.991, 10.832], [1.56, 3.396, 7.32], [2.054, 3.38, 8.866], [3.304, 7.25, 9.675], [0.372, 5.255, 14.212], [10.355, 0.963, 15.334], [3.895, 2.516, 11.475], [2.337, 8.285, 10.361], [7.62, 7.162, 8.032], [9.89, 1.242, 5.491], [4.726, 0.668, 8.816], [5.835, 9.668, 11.245], [4.354, 10.376, 17.697], [8.622, 8.436, 8.029], [10.254, 0.453, 10.826], [7.117, 6.576, 9.431], [4.105, 1.501, 10.17], [8.118, 8.545, 13.652], [9.582, 4.357, 9.273], [0.354, 4.46, 7.042], [6.449, 0.29, 12.249], [4.675, 0.869, 5.557], [4.265, 4.461, 6.726], [10.126, 2.02, 10.508], [3.661, 10.243, 6.161], [2.537, 5.829, 9.508], [8.454, 5.859, 7.448], [0.777, 1.49, 14.11], [5.608, 1.663, 7.893], [8.523, 5.841, 13.571], [6.298, 7.531, 7.145], [1.936, 3.743, 17.487], [6.546, 1.551, 22.507], [5.008, 8.257, 18.828], [5.108, 1.55, 20.981], [3.586, 3.074, 18.281], [10.364, 5.045, 20.977], [6.22, 10.299, 20.694], [8.991, 5.044, 22.445], [3.694, 6.805, 20.502], [10.358, 1.549, 20.978], [7.948, 10.208, 17.448], [5.106, 8.551, 20.987], [3.692, 10.303, 20.499], [7.693, 10.298, 22.079], [8.952, 3.29, 20.494], [0.065, 3.416, 17.825], [7.696, 6.797, 22.079], [7.697, 3.294, 22.077], [3.948, 8.816, 15.182], [5.448, 1.916, 18.834], [3.735, 8.555, 22.459], [3.953, 6.749, 14.73], [2.181, 7.196, 16.141], [8.946, 6.8, 20.495], [0.705, 7.111, 14.83], [6.183, 0.837, 17.007], [1.294, 8.55, 22.506], [10.402, 5.113, 18.896], [2.443, 6.8, 22.084], [6.822, 3.586, 18.621], [6.229, 3.298, 20.686], [10.269, 1.645, 18.84], [7.434, 7.356, 17.341], [9.74, 10.279, 18.215], [0.98, 3.297, 20.686], [6.552, 5.046, 22.507], [9.205, 6.578, 18.084], [6.589, 1.888, 15.064], [2.412, 2.434, 12.157], [2.445, 3.297, 22.08], [4.62, 6.698, 16.751], [6.14, 9.907, 15.658], [0.972, 6.799, 20.693], [9.762, 7.429, 16.216], [0.97, 10.3, 20.693], [5.885, 6.592, 18.263], [2.441, 10.301, 22.083], [8.987, 8.55, 22.45], [4.522, 9.225, 12.121], [3.581, 8.43, 17.117], [3.736, 1.55, 22.455], [3.702, 3.296, 20.498], [5.035, 3.454, 15.05], [6.221, 6.8, 20.696], [1.3, 5.047, 22.506], [10.357, 8.55, 20.979], [5.112, 5.047, 20.982], [6.318, 4.218, 16.55], [7.552, 5.381, 18.858], [10.01, 8.404, 18.812], [8.943, 10.3, 20.492], [0.319, 10.456, 16.508], [2.904, 0.208, 13.524], [6.547, 8.549, 22.509], [2.425, 7.134, 13.5], [2.59, 1.469, 18.878], [1.294, 1.553, 22.508], [7.714, 2.278, 17.455], [8.079, 3.411, 15.701], [3.716, 4.785, 14.723], [3.74, 5.048, 22.451], [8.986, 1.544, 22.452], [7.863, 8.684, 15.735], [8.968, 3.265, 13.829], [5.002, 4.7, 18.818], [4.958, 10.343, 13.936], [9.14, 0.14, 14.576], [2.255, 9.256, 18.44], [7.157, 2.262, 12.717], [2.363, 8.854, 12.305], [6.626, 4.223, 13.935], [9.181, 4.674, 16.791]]}, "structure_after_r2SCAN": {"cell_angstrom": [10.5, 10.5, 28.0], "elements": "Si O O Si Si Si Si O O Si Si O Si O O O O O O Si O O Si O O O O Si O Si O Si O O O O O O Si O O O Si O Si O Si Si O Si O Si Si O O Si O O O O O O O Si O Si O O O O O O O O O Hf Hf Hf O O O Hf O Hf O Hf O Hf Hf Hf O O O Hf O O Hf Hf O O Hf Hf O O O Hf O O Hf O O Hf O O O O O Hf Hf O O Hf O O Hf O O Hf Hf O O O O O O O O O O O Hf O O O Tm O O Tm O O Tm Tm O O", "tags": "0001100000110101011101100110010111110111010011111000110111100100101010101212122222122221221121121121212111221112112121221122122221112112112111221111111111", "positions_angstrom": [[0.76, 0.581, 6.184], [4.452, 4.374, 8.35], [8.65, 3.185, 7.073], [1.737, 1.18, 12.848], [9.344, 3.441, 10.57], [4.683, 7.5, 6.883], [5.706, 1.906, 6.276], [0.191, 9.733, 6.891], [2.17, 0.05, 5.531], [8.631, 1.666, 6.484], [6.213, 6.85, 10.699], [4.62, 6.858, 10.51], [9.533, 9.768, 8.033], [9.739, 2.213, 15.999], [4.379, 6.017, 6.27], [10.036, 4.33, 11.76], [1.183, 1.844, 7.109], [1.137, 0.222, 11.625], [7.837, 3.055, 10.934], [9.236, 9.464, 13.201], [5.341, 3.475, 6.012], [5.589, 10.06, 9.645], [6.845, 5.665, 13.336], [3.704, 10.429, 7.786], [3.813, 7.754, 8.239], [5.895, 6.687, 14.139], [9.144, 10.401, 11.857], [9.352, 4.511, 7.677], [2.787, 3.875, 6.373], [9.609, 4.548, 13.293], [4.206, 8.718, 5.893], [2.991, 10.413, 18.668], [10.209, 9.98, 9.491], [4.155, 2.193, 16.335], [0.192, 8.71, 13.42], [4.823, 2.34, 12.741], [7.197, 1.58, 5.734], [6.729, 8.309, 11.148], [3.211, 4.398, 9.404], [6.54, 5.697, 11.767], [8.646, 0.603, 7.726], [3.875, 3.998, 10.821], [1.56, 3.396, 7.32], [2.054, 3.38, 8.866], [3.273, 7.24, 9.659], [0.298, 5.108, 14.208], [10.245, 0.906, 15.187], [3.828, 2.509, 11.422], [2.324, 8.284, 10.356], [7.62, 7.162, 8.032], [9.89, 1.242, 5.491], [4.726, 0.668, 8.816], [5.782, 9.604, 11.207], [4.184, 10.3, 17.533], [8.622, 8.436, 8.029], [10.241, 0.435, 10.775], [7.093, 6.542, 9.405], [4.073, 1.492, 10.141], [8.068, 8.456, 13.498], [9.582, 4.357, 9.273], [0.354, 4.46, 7.042], [6.4, 0.222, 12.203], [4.675, 0.869, 5.557], [4.265, 4.461, 6.726], [10.13, 1.994, 10.437], [3.661, 10.243, 6.161], [2.495, 5.83, 9.462], [8.454, 5.859, 7.448], [0.668, 1.496, 13.992], [5.608, 1.663, 7.893], [8.457, 5.717, 13.555], [6.298, 7.531, 7.145], [1.75, 3.655, 17.332], [6.339, 1.452, 22.328], [4.823, 8.176, 18.66], [4.901, 1.451, 20.802], [3.42, 2.985, 18.074], [10.156, 4.946, 20.798], [6.013, 10.2, 20.515], [8.784, 4.945, 22.266], [3.487, 6.706, 20.323], [10.151, 1.45, 20.799], [7.904, 10.109, 17.229], [4.898, 8.452, 20.808], [3.485, 10.204, 20.32], [7.486, 10.199, 21.9], [8.745, 3.19, 20.315], [-0.104, 3.316, 17.698], [7.489, 6.698, 21.9], [7.49, 3.195, 21.898], [3.771, 8.722, 14.949], [5.275, 1.817, 18.654], [3.528, 8.456, 22.28], [3.848, 6.639, 14.572], [2.05, 7.106, 15.996], [8.739, 6.7, 20.316], [0.59, 7.008, 14.698], [6.085, 0.708, 16.896], [1.087, 8.451, 22.327], [10.231, 5.026, 18.734], [2.236, 6.7, 21.905], [6.648, 3.488, 18.467], [6.022, 3.199, 20.507], [10.118, 1.524, 18.675], [7.264, 7.265, 17.219], [9.693, 10.157, 18.004], [0.772, 3.198, 20.507], [6.345, 4.946, 22.328], [9.026, 6.476, 17.932], [6.434, 1.714, 14.949], [2.337, 2.442, 12.08], [2.238, 3.198, 21.901], [4.484, 6.646, 16.569], [5.967, 9.726, 15.614], [0.765, 6.7, 20.514], [9.624, 7.332, 16.08], [0.763, 10.201, 20.514], [5.701, 6.501, 18.115], [2.234, 10.202, 21.904], [8.78, 8.45, 22.27], [4.454, 9.203, 12.068], [3.437, 8.377, 16.914], [3.529, 1.451, 22.276], [3.494, 3.197, 20.319], [4.874, 3.307, 14.863], [6.014, 6.701, 20.516], [1.092, 4.948, 22.327], [10.15, 8.451, 20.8], [4.905, 4.948, 20.803], [6.142, 4.063, 16.424], [7.36, 5.28, 18.706], [9.847, 8.29, 18.657], [8.736, 10.201, 20.313], [0.271, 10.377, 16.308], [2.841, 0.244, 13.489], [6.34, 8.45, 22.33], [2.287, 6.994, 13.364], [2.422, 1.39, 18.702], [1.087, 1.454, 22.329], [7.571, 2.167, 17.342], [7.918, 3.306, 15.596], [3.604, 4.687, 14.59], [3.533, 4.949, 22.272], [8.779, 1.445, 22.273], [7.713, 8.531, 15.577], [8.871, 3.143, 13.739], [4.803, 4.614, 18.643], [4.889, 10.345, 13.878], [9.028, 0.094, 14.433], [2.061, 9.191, 18.227], [7.123, 2.176, 12.622], [2.3, 8.824, 12.319], [6.538, 4.119, 13.859], [8.991, 4.572, 16.66]]}, "notes_on_the_results": {"known_limit": "Where our DFT code holds a lanthanide's 4f shell in the core, it uses pslibrary's PAW files with an added f projector. That projector was set by agreement with VASP, so a repeat in VASP isn't wholly independent. "}, "run_times": ["melt and quench of 2 cells with the learned potential PET-MAD, 64 runs (154 atoms): 1,906 to 5,126 s each on 4 vCPUs (AMD EPYC, Intel Xeon).", "r²SCAN relaxation in our DFT code, 128 runs (154 atoms): 114 to 823 s each on 16 vCPUs (AMD EPYC, Intel Xeon).", "HSE06 single point in our DFT code, 4 runs (154 atoms): 477 to 564 s each on 16 vCPUs (AMD EPYC)."]}